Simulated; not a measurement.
{"material": "amorphous SiO₂/largely crystalline HfO₂ with an oxide layer of 75% Ga and 25% Sc", "family": "dipole layers between amorphous silica and largely crystalline hafnia", "design": {"dopant": "Sc", "codopant": "Ga", "share": 75}, "added_cations_1e14_per_cm2": {"Ga": 5.44, "Sc": 1.81}, "method": "Learned potentials made this structure. NEP89 quenched the two films, and PET-MAD relaxed them, and then, with every mass set to 25 u, melted the middle of the stack at 5000 K, held it at 3200 K for 4.5 ps, cooled it to 1400 K in 9 ps and then to 100 K, and relaxed it. r²SCAN at 500 eV (PAW, Γ point, dipole correction) then relaxed it for up to 12 steps, towards 0.12 eV/Å. Atoms tagged 0 stayed where the potentials put them, and those tagged 2 moved as one body. The undoped stacks' and crystalline oxides' values were calculated beforehand in the DFT code, with the same PAW files. A threshold shift is the vacuum step of a blank, which is the same stack with a layer of HfO₂, less this stack's.", "check_against_measurements": "This method missed its check: for six elements, differences between mean shifts were 0.32 V off, where 0.25 was allowed and predicting no change gives 0.44. That supports a large change's direction, and not its size. The other quantities are unchecked. No measured shift was compared for Ga. Measured with Sc alone, in other stacks: −0.05 V for a whole film of its oxide, with fixed charge taken out (Adachi et al., ECS Transactions 11(4), 157, 2007).", "limits": "There is no silicon channel, gate metal or fixed charge, and the layer was put at the interface by hand. The potentials have no explicit long-range electrostatics. PET-MAD's energies favour large dipoles more than r²SCAN's do, so it probably exaggerates differences between layers. The slab's free faces can set its gap. The melt's height is fixed by an assumed volume for each oxide, which the added thickness mostly repeats.", "note": "This is one small glass. Its step scatters from glass to glass by 0.6 to 1.2 V, depending on the layer, so only the mean of many is a prediction. A state's shares are as the DFT code divides it among the atoms, and another division would give other shares.", "zero_of_the_shifts": "The blank only adds HfO₂ to HfO₂, which should shift nothing, yet its vacuum step lies 0.26 ± 0.05 V from that of the stack with no layer, for an unknown cause. So the zero of these shifts is unsure by about that much, and those from the blank were mostly more negative than the measured ones.", "threshold_shift_of_all_cells_V": {"mean": 0.043, "standard_error": 0.068, "cells": 127, "mean_from_the_stack_with_no_layer": 0.308}, "r2SCAN": {"vacuum_step_hafnia_less_silica_eV": -2.136, "slab_gap_eV": 3.695, "highest_filled_state_shares": {"O": 0.96, "Si": 0.02, "Hf": 0.0, "Sc": 0.0, "Ga": 0.02}, "lowest_empty_state_shares": {"O": 0.42, "Si": 0.0, "Hf": 0.53, "Sc": 0.02, "Ga": 0.03}, "threshold_shift_V": 0.87, "largest_force_left_eV_per_angstrom": 0.091, "dopants": {"Ga": {"effective_coordination_number": 4.34, "oxygen_bond_angstrom": 1.878, "share_of_its_oxygens_on_Si": 0.48, "share_of_its_oxygens_on_Hf": 0.65}, "Sc": {"effective_coordination_number": 5.01, "oxygen_bond_angstrom": 2.104, "share_of_its_oxygens_on_Si": 0.1, "share_of_its_oxygens_on_Hf": 0.9}}, "Si_O_Si_bridges": 40, "oxygens_on_one_Si": 17, "O_O_bonds": 0}, "structure_from_the_learned_potentials": {"cell_angstrom": [10.5, 10.5, 28.0], "elements": "O O Si O O O O O O Si Si O Si Si Si O O O Si O O O Si O O O Si Si O O Si O O O Si O Si O O Si O O O O O Si O Si O Si Si O O Si Si Si O O O O O Si O O O O Si Si O O O O Hf O O Hf Hf O O Hf O O O Hf O O O O O O O O O Hf O O O Hf Hf O O Hf O Hf O O Hf O Hf O Hf O O O Hf O Hf Hf O O O O O Hf Hf O Hf Hf Hf Hf O O O O O O Hf O O O O Hf O O O Sc Ga Ga O Ga O O O Ga Ga Ga O O O O O O Sc O", "tags": "01111011100000101111101111100001011011100010001001100011011011101101010121122121111122211211222211222111122221212111122222112112111111221122222211111111111111111111", "positions_angstrom": [[4.499, 5.243, 7.969], [1.995, 2.571, 9.629], [8.03, 0.261, 14.667], [10.096, 6.958, 12.723], [9.546, 7.774, 10.119], [5.368, 9.921, 7.798], [7.22, 1.677, 14.848], [10.033, 3.218, 9.586], [8.952, 5.451, 11.087], [0.792, 3.009, 8.619], [7.914, 2.068, 6.345], [8.447, 5.785, 8.478], [2.76, 0.124, 5.604], [0.438, 2.083, 5.834], [8.551, 6.49, 9.933], [2.792, 8.955, 5.191], [9.397, 3.526, 12.382], [7.772, 10.118, 11.43], [10.004, 5.127, 12.331], [5.249, 9.506, 11.519], [9.196, 0.638, 13.61], [0.823, 3.657, 5.45], [2.053, 6.024, 11.19], [5.999, 0.982, 9.79], [7.106, 6.994, 10.399], [0.034, 1.419, 11.436], [3.799, 9.959, 11.093], [3.788, 9.513, 7.992], [1.086, 4.467, 7.9], [6.609, 2.054, 5.34], [2.963, 7.455, 6.022], [2.646, 5.578, 9.77], [4.731, 3.863, 5.714], [6.416, 4.726, 12.082], [4.17, 5.111, 9.564], [4.02, 1.155, 5.186], [3.139, 2.587, 10.77], [3.744, 0.559, 14.483], [4.892, 6.129, 10.597], [8.201, 5.135, 7.021], [9.337, 1.757, 5.592], [6.716, 5.608, 6.452], [0.009, 9.389, 12.129], [8.079, 3.522, 7.049], [2.84, 0.066, 7.224], [6.01, 0.874, 8.214], [6.524, 7.201, 12.866], [5.057, 2.26, 5.872], [9.622, 5.495, 6.251], [9.526, 2.621, 10.996], [7.002, 0.997, 11.072], [3.342, 8.028, 7.499], [1.396, 0.926, 5.144], [5.08, 5.308, 6.439], [10.487, 7.958, 11.431], [3.794, 6.128, 15.922], [7.493, 1.018, 7.535], [1.444, 7.494, 10.955], [7.422, 5.597, 17.008], [1.676, 6.366, 6.039], [4.284, 3.585, 10.171], [6.217, 6.218, 11.536], [8.098, 2.08, 10.584], [4.261, 6.503, 5.641], [3.437, 9.544, 9.572], [1.795, 2.044, 18.215], [0.707, 5.04, 6.388], [10.455, 0.395, 12.662], [0.707, 1.94, 7.416], [3.577, 1.093, 11.17], [5.08, 1.998, 7.485], [6.303, 1.711, 12.334], [8.986, 4.679, 21.317], [8.708, 10.323, 16.042], [5.349, 7.538, 18.837], [3.734, 2.092, 22.422], [7.234, 2.093, 22.424], [2.827, 9.288, 12.192], [5.483, 6.041, 22.797], [9.164, 8.735, 17.122], [2.056, 10.18, 19.206], [5.495, 5.019, 19.151], [7.115, 8.182, 17.188], [7.18, 6.5, 15.125], [0.23, 8.816, 21.041], [8.987, 3.237, 22.846], [3.734, 8.815, 21.038], [0.212, 4.606, 17.167], [3.904, 4.918, 17.098], [3.738, 6.093, 20.839], [0.257, 5.067, 13.919], [9.107, 7.428, 18.747], [7.228, 8.814, 21.039], [8.979, 9.928, 21.324], [7.232, 6.095, 20.839], [8.98, 0.793, 22.796], [6.928, 2.928, 17.368], [0.276, 6.079, 18.66], [5.482, 9.931, 21.327], [7.238, 3.565, 21.03], [1.983, 3.234, 22.84], [0.151, 0.871, 18.731], [5.368, 2.204, 19.24], [6.766, 3.328, 13.416], [8.941, 4.947, 19.153], [0.234, 6.096, 20.837], [5.487, 4.681, 21.315], [5.483, 0.796, 22.803], [0.231, 7.338, 22.427], [9.048, 7.48, 15.344], [3.732, 7.339, 22.427], [6.256, 0.362, 17.031], [8.978, 8.483, 22.851], [2.178, 3.224, 14.962], [0.458, 6.929, 14.863], [2.06, 4.896, 19.087], [7.225, 6.586, 18.726], [0.232, 2.092, 22.421], [1.982, 6.039, 22.793], [3.736, 3.563, 21.029], [1.982, 0.792, 22.794], [0.23, 0.844, 20.838], [1.984, 7.463, 18.998], [7.165, 1.221, 18.659], [7.229, 7.339, 22.428], [0.868, 4.928, 11.452], [3.71, 6.293, 18.802], [1.982, 9.926, 21.322], [5.265, 1.454, 15.562], [2.053, 8.812, 17.505], [0.48, 7.354, 16.944], [8.84, 10.203, 19.045], [4.106, 2.318, 17.047], [5.145, 3.143, 14.53], [3.74, 0.844, 20.84], [1.982, 8.482, 22.85], [3.742, 0.98, 18.706], [9.15, 2.155, 18.349], [7.23, 0.845, 20.84], [0.234, 3.564, 21.027], [5.479, 8.486, 22.856], [1.986, 4.678, 21.315], [8.983, 6.041, 22.795], [5.485, 3.239, 22.842], [1.705, 8.558, 15.023], [2.061, 3.652, 17.045], [2.66, 1.918, 13.772], [2.529, 9.678, 13.878], [2.876, 5.914, 12.588], [6.698, 9.038, 12.455], [2.692, 3.084, 12.338], [3.81, 9.917, 17.305], [3.507, 7.364, 16.942], [5.57, 9.134, 17.747], [2.13, 4.602, 13.64], [5.317, 3.593, 17.957], [7.779, 4.814, 14.492], [0.387, 9.946, 17.318], [2.366, 5.831, 15.211], [6.98, 9.606, 14.2], [5.517, 10.223, 19.272], [1.296, 0.632, 13.602], [8.722, 3.942, 17.417], [5.163, 6.34, 15.168]]}, "structure_after_r2SCAN": {"cell_angstrom": [10.5, 10.5, 28.0], "elements": "O O Si O O O O O O Si Si O Si Si Si O O O Si O O O Si O O O Si Si O O Si O O O Si O Si O O Si O O O O O Si O Si O Si Si O O Si Si Si O O O O O Si O O O O Si Si O O O O Hf O O Hf Hf O O Hf O O O Hf O O O O O O O O O Hf O O O Hf Hf O O Hf O Hf O O Hf O Hf O Hf O O O Hf O Hf Hf O O O O O Hf Hf O Hf Hf Hf Hf O O O O O O Hf O O O O Hf O O O Sc Ga Ga O Ga O O O Ga Ga Ga O O O O O O Sc O", "tags": "01111011100000101111101111100001011011100010001001100011011011101101010121122121111122211211222211222111122221212111122222112112111111221122222211111111111111111111", "positions_angstrom": [[4.499, 5.243, 7.969], [1.976, 2.539, 9.606], [7.89, 0.372, 14.558], [10.072, 7.063, 12.592], [9.381, 7.865, 10.038], [5.368, 9.921, 7.798], [7.188, 1.836, 14.736], [9.994, 3.251, 9.52], [8.692, 5.619, 11.12], [0.792, 3.009, 8.619], [7.914, 2.068, 6.345], [8.447, 5.785, 8.478], [2.76, 0.124, 5.604], [0.438, 2.083, 5.834], [8.396, 6.586, 9.869], [2.792, 8.955, 5.191], [9.18, 3.575, 12.216], [7.673, 10.087, 11.349], [9.829, 5.166, 12.201], [5.09, 9.458, 11.54], [9.081, 0.622, 13.501], [0.823, 3.657, 5.45], [1.872, 6.057, 11.018], [5.897, 0.977, 9.784], [6.912, 7.069, 10.224], [-0.002, 1.514, 11.413], [3.685, 9.983, 11.069], [3.788, 9.513, 7.992], [1.086, 4.467, 7.9], [6.609, 2.054, 5.34], [2.963, 7.455, 6.022], [2.542, 5.535, 9.668], [4.731, 3.863, 5.714], [6.268, 4.804, 11.938], [4.089, 5.14, 9.535], [4.02, 1.155, 5.186], [3.107, 2.61, 10.739], [3.65, 0.593, 14.308], [4.704, 6.228, 10.572], [8.201, 5.135, 7.021], [9.337, 1.757, 5.592], [6.716, 5.608, 6.452], [-0.069, 9.476, 11.957], [8.079, 3.522, 7.049], [2.84, 0.066, 7.224], [6.01, 0.874, 8.214], [6.474, 7.253, 12.767], [5.057, 2.26, 5.872], [9.622, 5.495, 6.251], [9.442, 2.63, 10.888], [6.969, 0.994, 10.993], [3.342, 8.028, 7.499], [1.396, 0.926, 5.144], [5.08, 5.308, 6.439], [10.405, 8.044, 11.278], [3.61, 6.112, 15.674], [7.493, 1.018, 7.535], [1.312, 7.536, 10.706], [7.193, 5.548, 16.768], [1.676, 6.366, 6.039], [4.242, 3.623, 10.166], [6.085, 6.309, 11.418], [8.083, 1.989, 10.401], [4.261, 6.503, 5.641], [3.373, 9.593, 9.546], [1.571, 1.988, 17.962], [0.707, 5.04, 6.388], [10.369, 0.436, 12.583], [0.707, 1.94, 7.416], [3.53, 1.126, 11.206], [5.08, 1.998, 7.485], [6.317, 1.754, 12.245], [8.743, 4.611, 21.032], [8.496, 10.402, 15.95], [5.133, 7.488, 18.579], [3.491, 2.024, 22.138], [6.991, 2.025, 22.14], [2.636, 9.314, 12.096], [5.24, 5.973, 22.512], [8.935, 8.721, 16.899], [1.82, 10.128, 18.937], [5.26, 4.958, 18.896], [6.872, 8.127, 16.878], [7.004, 6.549, 14.933], [-0.013, 8.747, 20.756], [8.744, 3.169, 22.562], [3.491, 8.746, 20.753], [-0.034, 4.57, 16.906], [3.706, 4.894, 16.836], [3.495, 6.025, 20.554], [0.056, 5.069, 13.752], [8.857, 7.389, 18.496], [6.985, 8.745, 20.754], [8.736, 9.859, 21.039], [6.989, 6.027, 20.554], [8.736, 0.725, 22.512], [6.673, 2.879, 17.114], [0.025, 6.027, 18.384], [5.239, 9.863, 21.042], [6.996, 3.496, 20.746], [1.74, 3.166, 22.555], [-0.082, 0.836, 18.453], [5.133, 2.143, 18.988], [6.681, 3.428, 13.262], [8.694, 4.893, 18.875], [-0.009, 6.027, 20.552], [5.244, 4.613, 21.031], [5.24, 0.728, 22.518], [-0.012, 7.27, 22.142], [8.847, 7.554, 15.096], [3.49, 7.271, 22.142], [6.03, 0.317, 16.786], [8.735, 8.415, 22.566], [1.976, 3.243, 14.804], [0.282, 6.96, 14.64], [1.829, 4.831, 18.794], [6.991, 6.532, 18.47], [-0.011, 2.023, 22.136], [1.739, 5.971, 22.508], [3.493, 3.495, 20.744], [1.739, 0.724, 22.509], [-0.013, 0.776, 20.553], [1.757, 7.397, 18.737], [6.939, 1.173, 18.4], [6.986, 7.27, 22.143], [0.646, 4.993, 11.253], [3.485, 6.257, 18.533], [1.739, 9.858, 21.037], [5.181, 1.508, 15.334], [1.826, 8.761, 17.248], [0.235, 7.317, 16.716], [8.61, 10.146, 18.791], [3.894, 2.278, 16.787], [5.029, 3.21, 14.332], [3.497, 0.776, 20.555], [1.739, 8.414, 22.565], [3.512, 0.928, 18.423], [8.913, 2.119, 18.087], [6.987, 0.776, 20.556], [-0.009, 3.496, 20.742], [5.236, 8.418, 22.571], [1.743, 4.61, 21.031], [8.74, 5.973, 22.51], [5.242, 3.171, 22.557], [1.545, 8.577, 14.899], [1.826, 3.634, 16.845], [2.53, 1.939, 13.657], [2.421, 9.702, 13.792], [2.635, 5.965, 12.442], [6.577, 9.104, 12.414], [2.552, 3.132, 12.248], [3.579, 9.859, 17.054], [3.32, 7.339, 16.7], [5.33, 9.082, 17.46], [1.941, 4.613, 13.472], [5.071, 3.545, 17.709], [7.703, 4.887, 14.314], [0.166, 9.898, 17.069], [2.16, 5.853, 15.001], [6.73, 9.814, 14.114], [5.293, 10.154, 18.997], [1.17, 0.648, 13.572], [8.48, 3.889, 17.11], [4.976, 6.341, 14.923]]}, "run_times": ["melt and quench of 2 cells with the learned potential PET-MAD, 64 runs (164 atoms): 2,055 to 5,384 s each on 4 vCPUs (AMD EPYC, Intel Xeon).", "r²SCAN relaxation, 128 runs (164 atoms): 103 to 858 s each on 16 vCPUs (AMD EPYC, Intel Xeon).", "HSE06 single point, 4 runs (164 atoms): 388 to 704 s each on 16 vCPUs (AMD EPYC, Intel Xeon)."]}